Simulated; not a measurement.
{"formula": "Sc4GeN3", "space_group": "P6_3/mmc", "property": "plasma frequency and Fermi velocity", "method": {"name": "r²SCAN", "program": "The DFT code and BoltzTraP2 26.3.1", "known_error": "In our tests on 28 metals, its plasma frequencies missed the measured ones by 13% in the median and were mostly too high, most of all in the magnets Fe and FeSn, at 1.7 and 2.6 times the measured."}, "notes": ["BoltzTraP2 interpolated the bands from 1500 irreducible k-points. The sums over the Fermi surface are at 300 K, without spin–orbit coupling. The plasma frequency is Drude's, unscreened. All electrons are taken to have one mean free path λ, which isn't calculated. Correlations that make electrons heavier are left out."], "values": {"plasma_frequency_eV": 3.36, "rms_fermi_velocity_1e5_m_per_s": 6.28, "resistivity_times_mean_free_path_1e-16_ohm_m2": 28.3, "lowest_plasma_frequency_eV": 1.42, "highest_plasma_frequency_eV": 3.99, "resistivity_times_mean_free_path_along_best_axis_1e-16_ohm_m2": 20.4, "resistivity_times_mean_free_path_along_worst_axis_1e-16_ohm_m2": 126}, "structure": {"cell": {"a": 3.212, "c": 23.861}, "sites": [["Sc", "4e", 0, 0, 0.1584], ["Sc", "4f", "1/3", "2/3", 0.0528], ["Ge", "2c", "1/3", "2/3", 0.25], ["N", "2a", 0, 0, 0], ["N", "4f", "1/3", "2/3", 0.6106]], "relaxed_in": "r²SCAN", "starting_structure": "a calculated one from the Open Quantum Materials Database"}, "ground_state": {"method": "r²SCAN", "program": "dft", "energy_above_hull_meV_per_atom": 31, "magnetic_order": "none"}, "notes_on_the_results": {"notes": ["The plasma frequency is 3.99 eV in the ab plane and 1.42 along c, with a root mean square of 3.36.", "The resistivity times λ is 20.4 × 10⁻¹⁶ Ω m² in the ab plane and 126 along c, with a harmonic mean of 28.3."]}, "run_times": {"this_property": ["r²SCAN single point with band energies, 10 runs (16 atoms, 288 k-points): from 9 s (bands at 54 k-points) to 26 s (bands at 750 k-points) on 16 vCPUs (AMD EPYC), summing to 3.1 min.", "BoltzTraP2, band interpolation and Boltzmann transport, 5 runs (16 atoms, 6 bands): from 5 s (88 irreducible k-points) to 21 s (1,500 irreducible k-points) on 4 vCPUs (AMD EPYC), summing to 44 s.", "Together these used 53 vCPU-minutes."]}}